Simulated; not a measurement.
{"formula": "Cu2In2SeS3", "space_group": "C2", "property": "point defect", "of": {"defect": "Cu on In's site"}, "method": {"name": "HSE06 supercell at one k-point, with the atoms held where r²SCAN left them after a search in PBEsol, and corrected for its size", "program": "VASP 6.6.1, with our DFT code for the band gap and the permittivities, and pydefect 0.10.1 for the correction", "known_error": "This sort of defect wasn't checked systematically, but donors' levels deeper than 0.1 eV were 0.3 eV from measured ones on average, and anion vacancies' 0.5 eV."}, "notes": ["Charges from +2 to −4 were calculated, in a supercell of 48 atoms whose images lie 10.5 Å apart. There, at one mean-value k-point, away from Γ, VASP relaxed 21 defect structures with PBEsol, and then, with r²SCAN, the best at each charge that the defect held. A relaxation stops, often at its first step in the second functional, once it is predicted to gain under 4 meV more in the first or 8 meV in the second, and that gain is counted. One that runs out of steps may have up to 50 meV left. The size correction (after Kumagai and Oba) uses a static permittivity of 11.1 to 11.9 by axis, from our DFT code's perturbation theory with r²SCAN. That functional gives this crystal a direct gap of only 0.29 eV, so the permittivity is a rough one, from a coarse k-mesh that avoids the points of high symmetry.", "Only the nearest neighbours are listed, so longer bonds may be left out.", "The remaining notes are on the crystal's structure and ground state.", "r²SCAN puts Cu's and Ag's filled d levels too high, so such a compound's gap is typically 0.6 to 1.1 eV too narrow, and can close."], "caution": "Some of these results are doubtful; see the notes after them.", "structure": {"cell": {"a": 12.565, "b": 5.593, "c": 5.586, "beta": 116.28}, "sites": [["Cu", "4c", 0.1324, 0, 0.3984], ["In", "4c", 0.1263, 0.4805, 0.8717], ["Se", "2a", 0, 0.7727, 0], ["S", "2b", 0, 0.2086, 0.5], ["S", "4c", 0.25, 0.7368, 0.7243]], "relaxed_in": "r²SCAN", "starting_structure": "a calculated one from the Open Quantum Materials Database"}, "values": {"host_band_gap_eV": 1.09, "stable_charges": null, "transition_levels": [{"charges": "+1/0", "above_valence_band_eV": null, "below_conduction_band_eV": null}, {"charges": "0/-1", "above_valence_band_eV": null, "below_conduction_band_eV": null}, {"charges": "-1/-2", "above_valence_band_eV": null, "below_conduction_band_eV": null}]}, "ground_state": {"method": "r²SCAN", "program": "our DFT code", "energy_above_hull_meV_per_atom": 3, "magnetic_order": "none"}, "notes_on_the_results": {"notes": ["VASP then ran HSE06 on four of the defect's structures and on the perfect cell, with the atoms held. Those are the states that were stable in r²SCAN or might become so, and the hybrid hasn't tested any other charge. The valence-band top is the perfect cell's highest level, moved by r²SCAN's step from its k-point to the true top, and the gap of 1.1 eV is HSE06's by our DFT code.", "The study in r²SCAN has these doubts. The closed shell at a charge of 0 came out unstable beside a stable open one, from whose structure it wasn't started. So a lower form or spin of it may have been missed, and its energy and levels aren't settled. That charge may be the lowest in mid-gap, so the energy there isn't settled. The hybrid ran only on its structures, so a level beside a charge of 0 isn't settled here either.", "A carrier is widely spread in the hybrid. In so small a cell its exchange with itself and the size correction then make its level too deep, so that isn't settled. In our tests such acceptors came out 0.15 to 0.35 eV deeper than measured.", "As the Fermi level rises through the gap, the defect's charge seems to go from +1 to 0, then −1, then −2. (+1/0) isn't settled, and came out 0.02 eV above the valence-band top and 1.07 eV below the conduction-band bottom. (0/−1) isn't settled, and came out 0.28 eV above the valence-band top and 0.81 eV below the conduction-band bottom. (−1/−2) isn't settled, and came out 0.88 eV above the valence-band top and 0.21 eV below the conduction-band bottom.", "Counting from the valence-band top, the study from r²SCAN's energies, in the same gap, has (+1/−1) at 0.33 eV; (−1/−2) at 0.60 eV. Not all of that study's levels are settled.", "At a charge of −2, it has 3 S at 2.29 to 2.32 Å and 1 Se at 2.48 Å, where In had 3 S at 2.50 Å and 1 Se at 2.59 Å. At a charge of −1, with one unpaired electron and 35% of the atoms' spin on one Cu and one Se, it has 3 S at 2.30 Å and 1 Se at 2.46 Å, where In had 3 S at 2.50 Å and 1 Se at 2.59 Å. At a charge of 0, it has 3 S at 2.28 to 2.32 Å and 1 Se at 2.45 Å, where In had 3 S at 2.50 Å and 1 Se at 2.59 Å. At a charge of +1, with one unpaired electron and 32% of the atoms' spin on one Cu and one Se, it has 3 S at 2.29 Å and 1 Se at 2.45 Å, where In had 3 S at 2.50 Å and 1 Se at 2.59 Å.", "At a charge of +1 and 0 a carrier has a wide orbital, which in so small a cell gains up to 0.12 eV too much by exchange with itself, so it may be bound that much less.", "Where Cu has a partly filled d or f shell, its levels are less sure, since its structures and spins are r²SCAN's, and a hybrid too can misplace such a shell. That near the conduction-band bottom, and at so high a charge, (−1/−2) may not lie in the gap at all, given the error of the correction for the cell's size."]}, "run_times": {"this_property": ["Our DFT code, r²SCAN single point (8 atoms, 48 k-points): 8 s on 4 vCPUs (AMD EPYC).", "Our DFT code, HSE06 single point (8 atoms, 100 k-points): 77 s on 16 vCPUs (AMD EPYC).", "Our DFT code, r²SCAN single point with band energies (8 atoms, 135 k-points, bands at 4 k-points): 17 s on 4 vCPUs (AMD EPYC).", "Our DFT code, r²SCAN DFPT permittivity and Born charges with their ground state (8 atoms, 48 k-points): 1.9 min on 16 vCPUs (AMD EPYC).", "Our DFT code, r²SCAN DFPT Γ-point phonons with their ground state (8 atoms, 48 k-points): 12 min on 16 vCPUs (AMD EPYC).", "pydefect, finite-size charge corrections, 24 runs: 1 to 3 s each on 4 vCPUs (AMD EPYC), summing to 46 s.", "Its runs, timed or not, include those on the perfect crystal, and the semilocal search for the defect's structures."]}}